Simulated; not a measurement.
{"kind": "a ferroelectric domain wall's energy and its barrier to moving", "material": "Hf₀.₅Zr₀.₅O₂ (ordered, in planes that alternate along a)", "phase": "the polar orthorhombic phase (Pca2₁), with its long axis a, its polar and spacer layers of oxygen stacked along b, and its polar axis c. Its non-polar parent is taken as the cubic fluorite", "condition": "on its own relaxed lattice", "wall": "180° wall on (010), with the tetragonal pattern kept and the polar layers shifted by half a cell", "domains": "B is A under the operation (a,−b,−c) about a cation's site of the cubic fluorite. The tetragonal pattern is the oxygen columns' alternating shift along a.", "route": "As the wall moves, each oxygen stays within its own tetrahedron of cations.", "method": "Plane-wave PAW DFT at 0 K, with no applied field and no zero-point energy, in our DFT code, whose builds are named with the runs below. The main method is r²SCAN+rVV10, on whose forces the structures were relaxed. The periodic cell has 132 sites and two walls, and is 55 Å long. Its first two vectors are the single domain's, and its third was free. The two domains were joined at a plane and relaxed, from 1 start. The learned potential PET-MAD then relaxed 15 shaken or shifted copies of one wall, and DFT tried 1 of the other forms that it found. The step is a climbing elastic band of 7 images, on which one wall moves by 5.04 Å to its next like place, everywhere at once. PET-MAD relaxed 6 starting paths, and DFT 2 of them, with steps that the potential proposed. For those starts and steps, a rough term for long-range electric fields was added to the potential. All that was done again in r²SCAN and PBEsol, each from its own relaxed crystal. The values in LDA and HSE06 are single points on the main method's structures, stretched to each one's own lattice, which tend to agree better than separate relaxations would. Our DFT code's energies are on a 4×4×1 k-mesh through Γ, where the relaxations had it shifted, at a cutoff of 540 eV (510 in HSE06). Its search for lower electronic states was on for each of those points, which were closed shells, without spin. A real wall moves far more easily, by small nuclei and with the help of heat.", "numerical_checks": "In a few early wurtzites and PbTiO₃, VASP's wall energies and barriers on the same structures lay within 3% of these. In 19 walls a search three times as wide changed no energy by over 0.1%, and lowered no barrier by over 3.4 mJ/m² (7%). In short cells of 17 wurtzites and PbTiO₃ the RPA's wall energies lay 3 to 14% over r²SCAN's, and its barriers within 9%. In AgI, CuI and CuBr its energies were 25 to 290% higher, and its barriers up to 41%. In nine fluorites its energies lay within 3%, but for the Pbca wall's, which were about 10 mJ/m² (35 to 71%) lower, and its barriers were up to 54% higher. In longer cells GaN's values moved by under 1%, and the energy and barrier of PbTiO₃'s 90° wall by 1.5 and 11%.", "series": ["Domain walls in Hf₀.₅Zr₀.₅O₂ (ordered, in planes that alternate along a), on its own relaxed lattice, changing the wall", "The 180° wall on (010), with the tetragonal pattern kept and the polar layers shifted by half a cell, moving so that each oxygen stays within its own tetrahedron of cations, in crystals of the fluorite family on their own lattices, changing the crystal"], "lab_check": "No measured wall energy, barrier or binding energy was found for HfO₂ or ZrO₂, so these values are unchecked. Of the first twelve 180° walls calculated in Hf₀.₅Zr₀.₅O₂, the main method's lowest is the one that is locally Pbca, which is the one that has been imaged (PMC8814215). That is a weak test, since earlier calculations agree. A preprint's line scans find more La at two of HfO₂'s walls than in the domains (arXiv:2603.15041), and our mark, set beforehand, was that La paired with a vacancy binds by over 0.05 eV at more than half of the walls. It does so at four of the six that were calculated, one of them by only 0.07 eV, and the other two give no binding, since the vacancy hops. That too is weak, as it tests only a sign, and our rule for telling a hop was settled after those runs.", "wall_energy_mJ_per_m2": {"r²SCAN+rVV10": 341.8, "r²SCAN": 317.8, "PBEsol": 319.7, "LDA": 344.2, "HSE06": 301.6}, "barrier_to_one_step_mJ_per_m2": {"r²SCAN+rVV10": 90.6, "r²SCAN": 69.7, "PBEsol": 90.2, "LDA": 95.9, "HSE06": 81.2}, "agreement": "The methods agree on the sign of the wall's energy, and span 12% of the largest value. The methods agree on the sign of the barrier, and span 27% of the largest value.", "frame": "The wall lies in the xy plane, with the domain A above it and B below, and a step moves it upwards, so that B grows. From the non-polar parent, A's cations are shifted against its anions towards +x, and B's towards −x, and at a 90° wall both towards +z as well. A row is a line of atoms along x.", "in_r²SCAN+rVV10": {"single_domain": {"lattice_Å": {"a": 5.251, "b": 5.039, "c": 5.063}, "change_of_polarisation_as_the_wall_passes_by_Berry_phases_µC_per_cm2": 108.0}, "expansion_across_the_wall_pm": 8, "offset_of_A's_cation_lattice_from_B's_along_x_and_y_pm": [-3, 0], "rows_across_the_wall": {"columns": "element, height above the wall (Å), shift along x (Å) from the middle of its four cations in the cubic parent", "rows": ["O -8.8 0.559", "O -8.8 0.564", "O -6.3 0.009", "O -6.3 0.009", "O -3.8 0.456", "O -3.8 0.504", "O -1.3 0.045", "O -1.3 -0.050", "O 1.3 -0.046", "O 1.3 0.051", "O 3.8 -0.457", "O 3.8 -0.504", "O 6.3 -0.009", "O 6.3 -0.009", "O 8.8 -0.560", "O 8.8 -0.566"]}, "bonds_and_charges": {"about": "An ion's neighbours are the counter-ions within 1.27 times the mean of its three shortest bonds.", "in_a_domain": {"Zr": {"ions_by_number_of_neighbours": {"7": 2}, "shortest_mean_longest_bond_Å": [2.036, 2.159, 2.251], "least_and_most_Bader_charge": [2.69, 2.69]}, "Hf": {"ions_by_number_of_neighbours": {"7": 2}, "shortest_mean_longest_bond_Å": [2.029, 2.144, 2.231], "least_and_most_Bader_charge": [2.73, 2.73]}, "O": {"least_and_most_Bader_charge": [-1.36, -1.34]}}, "within_2.9_Å_of_the_wall": {"Zr": {"ions_by_number_of_neighbours": {"7": 2, "8": 1}, "shortest_mean_longest_bond_Å": [2.032, 2.193, 2.397], "least_and_most_Bader_charge": [2.69, 2.7]}, "Hf": {"ions_by_number_of_neighbours": {"7": 2, "8": 1}, "shortest_mean_longest_bond_Å": [2.025, 2.18, 2.392], "least_and_most_Bader_charge": [2.74, 2.74]}, "O": {"least_and_most_Bader_charge": [-1.38, -1.34]}}, "the_same_at_the_top_of_the_step": {"Hf": {"ions_by_number_of_neighbours": {"7": 2, "8": 1}, "shortest_mean_longest_bond_Å": [2.035, 2.193, 2.573], "least_and_most_Bader_charge": [2.73, 2.74]}, "Zr": {"ions_by_number_of_neighbours": {"8": 3}, "shortest_mean_longest_bond_Å": [2.032, 2.241, 2.612], "least_and_most_Bader_charge": [2.69, 2.7]}, "O": {"least_and_most_Bader_charge": [-1.37, -1.33]}}}, "step": {"wall's_area_in_the_cell_Å2": 26.6, "images'_energies_meV": [0, 37, 99, 139, 150, 139, 98, 37, 0], "share_of_the_step's_dipole_by_formal_charges": [0.0, 0.13, 0.25, 0.37, 0.5, 0.63, 0.75, 0.88, 1.0], "furthest_move": "O, by 0.77 Å", "order": "The cell's 4 moving rows go partly out of step.", "field_that_would_tilt_every_image_below_the_start_to_first_order_MV_per_cm": 4.4}}, "in_r²SCAN": {"lattice_Å": {"a": 5.266, "b": 5.051, "c": 5.078}, "change_of_polarisation_as_the_wall_passes_by_Berry_phases_µC_per_cm2": 103.9}, "in_PBEsol": {"lattice_Å": {"a": 5.242, "b": 5.034, "c": 5.056}, "change_of_polarisation_as_the_wall_passes_by_Berry_phases_µC_per_cm2": 109.0}, "band_edges": {"about": "On the k-mesh, with the potentials lined up in the middles of the domains.", "r²SCAN+rVV10": {"gap_of_a_single_domain_eV": 4.613, "gap_of_the_cell_with_walls_eV": 4.577, "shifts_of_its_valence_and_conduction_edges_eV": [0.05, 0.02]}, "HSE06": {"gap_of_a_single_domain_eV": 5.741, "gap_of_the_cell_with_walls_eV": 5.698, "shifts_of_its_valence_and_conduction_edges_eV": [0.06, 0.01]}}, "structure_in_r²SCAN+rVV10": {"about": "The atoms within 5.5 Å of the plane where the domains were joined, in Å.", "cell": [[5.063, 0.0, 0.0], [0.0, 5.251, 0.0], [0.0, 0.004, 55.589]], "atoms": ["Hf 0.018 0.150 -5.150", "Zr 2.546 2.472 -5.143", "O 1.754 0.745 -4.077", "O 4.309 1.868 -4.115", "O 1.825 3.358 -3.482", "O 4.333 4.511 -3.509", "Zr 0.072 2.736 -2.474", "Hf 2.604 -0.141 -2.466", "O 1.348 1.490 -1.309", "O 3.881 1.098 -1.322", "O 1.251 4.186 -1.204", "O 3.786 3.684 -1.213", "Hf 0.003 0.043 0.007", "Zr 2.534 2.563 0.007", "O 1.187 1.098 1.338", "O 3.721 1.490 1.323", "O 1.283 3.685 1.227", "O 3.817 4.185 1.218", "Zr -0.066 2.735 2.488", "Hf 2.464 -0.141 2.480", "O 0.758 1.868 4.130", "O 3.314 0.745 4.092", "O 0.735 4.511 3.524", "O 3.243 3.357 3.496", "Hf -0.013 0.150 5.164", "Zr 2.522 2.472 5.158"]}, "run_times": ["r²SCAN+rVV10 relaxation of the unit cell in our DFT code, with starts or steps proposed by the learned potential PET-MAD, and its Berry phases (12 atoms): 67 s on 8 vCPUs (AMD EPYC).", "r²SCAN+rVV10 relaxations and elastic bands of a clean wall in our DFT code, with starts or steps proposed by the learned potential PET-MAD and a rough term for long-range fields (132 atoms): 9,036 s on 16 vCPUs (Intel Xeon).", "r²SCAN+rVV10 single points in our DFT code, with a search for lower electronic states (132 atoms): 1,115 s on 16 vCPUs (AMD EPYC).", "LDA relaxation of the unit cell in our DFT code, with starts or steps proposed by the learned potential PET-MAD, and its Berry phases (12 atoms): 161 s on 8 vCPUs (Intel Xeon).", "LDA single points in our DFT code, with a search for lower electronic states (132 atoms): 403 s on 16 vCPUs (Intel Xeon).", "HSE06 relaxation of the unit cell in our DFT code, with starts or steps proposed by the learned potential PET-MAD (12 atoms): 289 s on 8 vCPUs (Intel Xeon).", "HSE06 single points in our DFT code, with a search for lower electronic states (132 atoms): 138 s on one H100.", "r²SCAN relaxation of the unit cell in our DFT code, with starts or steps proposed by the learned potential PET-MAD, and its Berry phases (12 atoms): 382 s on 8 vCPUs (Intel Xeon).", "r²SCAN relaxations and elastic bands of a clean wall in our DFT code, with starts or steps proposed by the learned potential PET-MAD and a rough term for long-range fields (132 atoms): 7,019 s on 16 vCPUs (AMD EPYC 9755).", "r²SCAN single points in our DFT code, with a search for lower electronic states (132 atoms): 1,366 s on 16 vCPUs (AMD EPYC 9755).", "PBEsol relaxation of the unit cell in our DFT code, with starts or steps proposed by the learned potential PET-MAD, and its Berry phases (12 atoms): 91 s on 8 vCPUs (AMD EPYC).", "PBEsol relaxations and elastic bands of a clean wall in our DFT code, with starts or steps proposed by the learned potential PET-MAD and a rough term for long-range fields (132 atoms): 2,319 s on 16 vCPUs (Intel Xeon).", "PBEsol single points in our DFT code, with a search for lower electronic states (132 atoms): 762 s on 16 vCPUs (Intel Xeon)."]}